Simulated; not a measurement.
{"formula": "CdZn3O4", "space_group": "Pmn2_1", "property": "point defect", "of": {"defect": "Li on Zn's site", "site": ["Zn", "4b", 0.2486, 0.3361, 0.5005]}, "method": {"name": "HSE06 supercell at one k-point, with the atoms held where r²SCAN left them after a search in PBEsol, and corrected for its size", "program": "VASP 6.6.1, with our DFT code for the band gap and the permittivities, and pydefect 0.10.1 for the correction"}, "notes": ["Charges from +1 to −1 were calculated, in a supercell of 64 atoms whose images lie 10.3 Å apart. There, at one mean-value k-point, away from Γ, VASP relaxed eleven defect structures with PBEsol, and then, with r²SCAN, the best at each charge that the defect held. A relaxation stops, often at its first step in the second functional, once it is predicted to gain under 4 meV more in the first or 8 meV in the second, and that gain is counted. One that runs out of steps may have up to 50 meV left. The size correction (after Kumagai and Oba) uses a static permittivity of 9.7 to 10.6 by axis. Of two sites it is on the one that is lowest at a charge of −1, by 0.03 eV in PBEsol. Its other charges were started only there, and on another site its levels may differ.", "Only the nearest neighbours are listed, so longer bonds may be left out.", "A shallow level's depth isn't the hybrid's own, since the model takes its mass and permittivity from the study in r²SCAN.", "The remaining notes are on the crystal's structure and ground state.", "The gap of an oxide of Zn, Cd, In or tetravalent Sn in r²SCAN is often half the real one."], "caution": "Some of these results are doubtful; see the notes after them.", "values": {"host_band_gap_eV": 1.99, "stable_charges": [0, -1], "transition_levels": [{"charges": "0/-1", "above_valence_band_eV": 0.14, "below_conduction_band_eV": 1.85, "kind": "shallow acceptor"}]}, "structure": {"cell": {"a": 6.657, "b": 5.757, "c": 5.338}, "sites": [["Cd", "2a", 0, 0.1637, 0], ["Zn", "2a", 0, 0.8226, 0.4986], ["Zn", "4b", 0.2486, 0.3361, 0.5005], ["O", "2a", 0, 0.1585, 0.583], ["O", "2a", 0, 0.8025, 0.129], ["O", "4b", 0.2325, 0.6545, 0.6319]], "relaxed_in": "r²SCAN", "starting_structure": "a calculated one from the Alexandria database"}, "ground_state": {"method": "r²SCAN", "program": "our DFT code", "energy_above_hull_meV_per_atom": 25, "magnetic_order": "none"}, "notes_on_the_results": {"notes": ["VASP then ran HSE06 on three of the defect's structures and on the perfect cell, with the atoms held. Those are the states that were stable in r²SCAN or might become so, and the hybrid hasn't tested any other charge. The valence-band top is the perfect cell's highest level, moved by r²SCAN's step from its k-point to the true top, and the gap of 2.0 eV is HSE06's by our DFT code.", "As the Fermi level rises through the gap, the defect's charge goes from 0 to −1. (0/−1) is shallow: no deeper state of its hole was found, and a hydrogen-like model with a calculated band mass of 1.1 free-electron masses binds it by roughly 0.14 eV. No positive state was found to be stable in the gap (though +1 misses by only 0.04 eV).", "Counting from the valence-band top, the study from r²SCAN's energies, in the same gap, has (0/−1) shallow, about 0.14 eV from the valence-band top by a hydrogen-like model.", "At a charge of −1, it has 4 O at 1.95 to 2.03 Å, where Zn had 4 O at 1.97 to 1.99 Å.", "In HSE06 some of the charge is in a band at a charge of 0, so that state is left out.", "At a charge of +1, HSE06 leaves a force of 1.0 eV/Å, net of any in the perfect cell, on an atom of a localised state that misses being stable by 0.04 eV, so that state might gain up to some tenths of an eV by relaxing.", "These further numbers aren't settled. A state at a charge of 0 isn't counted, since some of the charge is in a band. If it is counted, then by HSE06's own states, at +1, 0 and −1, (0/−1) lies 0.29 eV above the valence-band top. The energy of so spread a hole depends on the cell. At its one k-point, the perfect crystal's highest filled level lies 0.11 eV below the valence-band top, and the hole gains up to 0.16 eV by exchange with itself.", "The remaining notes are on the crystal's structure and ground state.", "Learned potentials relaxed some other structures of this formula and put them higher, and DFT didn't calculate them, so one may still be lower."], "on_the_method": {"known_error": "Only two deep acceptors' levels were checked, which were 0.06 and 0.13 eV deeper than measured."}}, "run_times": {"this_property": ["Our DFT code, r²SCAN single point (16 atoms, 48 k-points): 13 s on 4 vCPUs (Intel Xeon).", "Our DFT code, HSE06 single point (16 atoms, 90 k-points): 2.0 min on 16 vCPUs (Intel Xeon).", "Our DFT code, r²SCAN single point with band energies (16 atoms, 108 k-points, bands at 4 k-points): 26 s on 4 vCPUs (Intel Xeon).", "Our DFT code, r²SCAN DFPT Γ-point phonons, permittivity and Born charges with their ground state (16 atoms, 200 k-points, 990-point k-mesh for the density and further k-points of its own for the field's response): 4.9 min on 16 vCPUs (AMD EPYC).", "pydefect, finite-size charge corrections, 12 runs: 2 to 3 s each on 4 vCPUs (AMD EPYC), summing to 26 s.", "Its runs, timed or not, include those on the perfect crystal, and the semilocal search for the defect's structures."]}}